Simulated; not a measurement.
{"formula": "MgNbCoIr", "space_group": "F-43m", "property": "magnetocrystalline anisotropy and orbital moments", "method": {"name": "r²SCAN with spin–orbit coupling, in the projected form, by second variation, summed by tetrahedra", "program": "dft", "known_error": "On 20 ferromagnetic metals in our tests, given their measured structures and orders, it had the measured easy direction for 16 and the anisotropy constant within a factor of two for 10, but another order can reverse its sign. r²SCAN has no unique form for spins that can tilt. On 60 random magnets with small cells, in the DFT code but with smearing, older PAW data and coarser k-meshes, the spin–orbit part in its multicollinear form, which we trust less, differed from the projected form's by a median of 21%, and had the other sign for 6. In the projected form, second variation came within 10% of self-consistent runs for 56 of the 58 of those that had both."}, "notes": ["With so heavy an element, second variation can be a third off a self-consistent result.", "The anisotropy is for 0 K, and includes the dipolar energy. We haven't tested the orbital moments against measurements.", "The remaining notes are on the crystal's structure and ground state.", "r²SCAN can give a metal moments that are too large, or that the real one lacks, and can choose the wrong order."], "values": {"anisotropy_constant_MJ_per_m3": 0.82, "anisotropy_energy_meV_per_magnetic_atom": 0.31, "easy_axis": "c", "direction_is_clear_of_the_k_point_error": true, "orbital_moments_μB": {"spins along c": {"Co": 0.045, "Ir": 0.028}, "spins along a": {"Co": 0.041, "Ir": 0.015}}}, "structure": {"cell": {"a": 6.195}, "sites": [["Mg", "4a", 0, 0, 0], ["Nb", "4b", 0.5, 0.5, 0.5], ["Co", "4c", 0.25, 0.25, 0.25], ["Ir", "4d", 0.75, 0.75, 0.75]], "relaxed_in": "r²SCAN", "starting_structure": "a calculated one from the Alexandria database"}, "ground_state": {"method": "r²SCAN", "program": "dft", "energy_above_hull_meV_per_atom": 0, "magnetic_order": "antiferromagnetic"}, "notes_on_the_results": {"notes": ["In the calculated order, spins are opposed in 2/3 of the Co–Co pairs at 4.38 Å and in none at 6.20 Å. The real crystal's pattern can be another.", "Spin–orbit coupling is added to the collinear state by second variation. In r²SCAN the spin moments within atomic spheres are Co ±1.59, Ir ±0.10 μB.", "The easy axis is c. Spins at right angles to it, along a, cost 0.306 meV per magnetic atom more, so K = 0.82 MJ/m³, to within about 0.09 from the k-points and how they are summed. The order has less symmetry than the crystal, and this is for the domain whose spins are reversed by the shortest step along [011] and kept by that along [110].", "In meV per magnetic atom, the energy along a less that along c is made of +0.249 from spin–orbit coupling in second variation with smearing, +0.064 from removing the smearing and −0.007 from the dipolar fields between the atoms (without a sample's shape). Half the change in each element's spin–orbit energy is Mg −0.002, Nb −0.386, Co +0.098, Ir +0.533. That splits what two elements cause together equally between them, and would add up to the first part if second order were exact.", "Orbital moments are means over a site's atoms, projected on orthogonalised (Löwdin) atomic orbitals, in second variation, and positive where parallel to the atom's spin.", "The dipolar part is summed over the spin density of the run without spin–orbit coupling. It leaves out each atom's field on itself, taking an atom to be all the points that lie nearest to it.", "In its projected form, r²SCAN sees the spin density only along the direction that is being tested, so a tilt of the spins away from that direction has no exchange field.", "The finest k-mesh has 11,664 points. The directions' energies are summed on it by tetrahedra, which have no smearing but converge more slowly with the k-mesh. The density, the spin and orbital moments and the elements' shares have a Gaussian smearing of 0.1 eV. The PAW data and the cutoff, of 627 eV, are the defaults of the DFT code."]}, "run_times": {"this_property": ["r²SCAN single point (8 atoms, 432 k-points, spin-polarised): 35 s on 4 vCPUs (Intel Xeon).", "NumPy and SciPy, dipolar sum over the spin density: 5 s on 4 vCPUs (Intel Xeon).", "r²SCAN single point with force-theorem magnetic anisotropy, continued from the converged state, 2 runs (8 atoms, 432 k-points, spin-polarised): 5.4 min (3,456-point k-mesh for the non-self-consistent bands) and 13 min (11,664-point k-mesh for the non-self-consistent bands) on 4 vCPUs (Intel Xeon).", "Together these used 74 vCPU-minutes."]}}